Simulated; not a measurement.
{"material": "amorphous Al₆₉Y₃₁ oxide", "family": "silicate glasses and oxynitrides", "design": {"base": "Al", "second": "Y", "second_percent": 31, "third": null, "third_percent": 0, "fourth": null, "fourth_percent": 0, "nitrogen": 0}, "nominal_atomic_percent": {"Al": 27.6, "O": 60.0, "Y": 12.4}, "method": "One cell of this glass, which learned potentials quenched from the melt and DFT then relaxed. One cell's values scatter about the glass's. Springs kept the hot anions from pairing. So fast a quench leaves more disorder than a real glass has, and the composition may really crystallise or unmix. VASP then calculated the cells in r²SCAN+rVV10 at one k-point, without spin. A cell counts as relaxed if no force is over 0.15 eV/Å. A learned potential proposes how the ions follow a strain or a field, and directions in which it slides are pinned. That can leave one cell's modulus a fifth too high. The moduli are Voigt's averages, an upper bound. Neighbours are counted within 1.32 times the cation's usual distance to its three nearest anions, and their means are over the cations. The mean bond length averages each kind of bond's median. The formation energy is from the elements' crystals and molecules, whose runs had their own cutoff and k-meshes, with no correction. The electrons' responses are plain r²SCAN's. The spectrum is of independent electrons on a finer mesh, with the empty bands raised by HSE06's shift. Tauc's line is fitted where α is 30,000 to 200,000 per cm, and no gap is given where it ends well below the cells' lowest transitions. The index is at 633 nm, from ε∞ in a finite field, with that spectrum's dispersion.", "check_against_measurements": {"summary": "Against measurements on dense films and bulk glasses of oxides and oxynitrides, this method's mean error, and its root-mean-square error in a change, were: density 1% low and 5% (45 cases); Young's modulus 18% low and 21% (29 cases); index 1% high and 3% (34 cases); dielectric constant κ 3% low and 37% (76 cases); Tauc gap 13% low and 23% (31 cases, and 1 with no value). Over amorphous materials of all sorts, they were 1% high and 2% for 50 bond lengths, and 1% high and 13% for 53 coordination numbers. No formation energy or thermal conductivity was compared.", "properties": {"density": {"bar": "met", "least_change_taken_as_resolved": "12%"}, "Young's modulus": {"bar": "missed, with an error in a change of 21% (23% among films), against a bar of 11% and 64% for predicting no change", "least_change_taken_as_resolved": "26%"}, "refractive index": {"bar": "missed, with an error in a change of 4.1% among films, against a bar of 3.5% and 19% for predicting no change", "least_change_taken_as_resolved": "7%"}, "dielectric constant κ": {"bar": "missed, with an error in a change of 37% (45% among films), against a bar of 15% and 90% for predicting no change", "least_change_taken_as_resolved": "45%"}, "Tauc gap": {"bar": "missed, with an error in a change of 23%, against a bar of 9% and 39% for predicting no change", "least_change_taken_as_resolved": "26%"}, "mean bond length": {"bar": "missed, with an error in a change of 2.7% among films, against a bar of 2% and 22% for predicting no change", "least_change_taken_as_resolved": "4%"}, "mean coordination number": {"bar": "missed, with an error in a change of 13% (15% among films), against a bar of 10% and 69% for predicting no change", "least_change_taken_as_resolved": "17%"}}}, "atoms_in_the_cell": {"Al": 28, "O": 60, "Y": 12}, "density_g_per_cm3": 3.859, "youngs_modulus_gpa": 135.343, "mean_coordination": 5.05, "mean_bond_length_angstrom": 1.994, "formation_energy_ev_per_atom": -3.411, "static_dielectric_constant": 11.173, "refractive_index": 1.778, "tauc_gap_ev": 5.542, "bulk_modulus_gpa": 115.614, "shear_modulus_gpa": 51.86, "electronic_dielectric_constant": 3.102, "hse06_gap_between_levels_at_gamma_ev": 5.094, "failures": [], "structure_from_the_learned_potential": {"cubic_cell_side_angstrom": 10.619, "positions_angstrom": {"Al": [[6.51, 0.911, 0.507], [8.731, 3.812, 6.1], [5.453, 8.248, 9.589], [10.417, 0.764, 2.967], [3.229, 3.656, 0.018], [3.867, 9.857, 3.668], [8.768, 3.469, 3.426], [8.838, 8.733, 4.181], [7.937, 6.667, 6.249], [9.99, 8.234, 10.574], [3.979, 0.806, 5.837], [8.335, 10.222, 9.746], [6.098, 7.371, 3.782], [0.831, 1.283, 5.925], [8.511, 0.51, 6.435], [0.861, 8.576, 2.587], [2.42, 6.039, 6.189], [4.971, 8.326, 6.495], [4.404, 8.694, 1.435], [4.158, 1.751, 2.209], [0.066, 6.943, 7.87], [7.293, 8.799, 1.492], [4.363, 2.656, 7.671], [10.603, 6.018, 4.135], [10.162, 1.769, 0.033], [5.916, 0.146, 8.491], [0.38, 10.056, 8.229], [8.102, 6.203, 9.408]], "O": [[4.918, 8.522, 3.202], [6.593, 9.946, 10.003], [7.707, 0.393, 8.012], [1.097, 2.909, 6.417], [0.374, 8.491, 7.135], [3.495, 7.37, 6.554], [10.167, 9.636, 3.376], [5.93, 7.891, 0.813], [4.654, 4.598, 0.548], [3.112, 7.458, 1.539], [8.075, 2.147, 5.918], [9.341, 3.724, 7.714], [8.392, 1.293, 10.477], [4.244, 9.607, 5.488], [1.141, 4.856, 3.129], [8.729, 4.456, 2.028], [9.662, 9.323, 9.117], [3.771, 3.303, 3.038], [5.47, 9.115, 7.947], [2.177, 9.18, 3.642], [9.689, 4.363, 4.682], [1.314, 5.657, 7.535], [5.869, 1.654, 9.6], [7.43, 5.021, 6.008], [2.28, 0.387, 6.185], [2.061, 4.908, 0.425], [10.238, 0.362, 6.772], [3.175, 2.072, 0.704], [5.76, 3.708, 7.573], [6.657, 7.006, 8.931], [5.585, 5.754, 3.285], [10.264, 3.478, 10.353], [5.878, 2.113, 1.687], [6.986, 3.355, 3.757], [1.224, 6.761, 5.133], [0.838, 1.471, 4.177], [8.035, 10.091, 5.079], [8.921, 6.754, 0.212], [6.741, 10.431, 1.931], [3.896, 2.646, 5.922], [0.403, 1.03, 1.36], [4.045, 9.27, 10.399], [0.871, 8.878, 0.841], [3.739, 10.509, 1.977], [0.483, 1.137, 9.258], [6.325, 7.456, 5.623], [8.975, 1.753, 3.108], [4.187, 6.968, 9.167], [7.584, 8.07, 3.095], [7.333, 4.628, 9.933], [1.916, 9.562, 8.916], [10.581, 7.062, 2.675], [4.799, 0.961, 7.407], [0.368, 6.98, 9.618], [8.936, 6.536, 7.78], [9.146, 7.2, 5.053], [4.603, 0.913, 4.053], [8.744, 9.294, 0.694], [3.284, 3.454, 8.844], [3.374, 5.082, 5.109]], "Y": [[6.939, 1.075, 3.7], [2.08, 3.354, 4.452], [5.452, 4.235, 5.144], [5.294, 5.234, 9.134], [0.814, 3.607, 8.415], [6.536, 4.345, 1.7], [10.516, 5.274, 1.038], [3.262, 5.508, 2.4], [7.65, 2.797, 8.747], [2.415, 7.621, 10.024], [2.215, 0.14, 0.107], [1.992, 8.833, 5.804]]}}, "structure_relaxed_by_dft": {"cubic_cell_side_angstrom": 10.618, "positions_angstrom": {"Al": [[6.514, 0.905, 0.511], [8.727, 3.81, 6.103], [5.462, 8.258, 9.585], [10.41, 0.762, 2.97], [3.23, 3.649, 0.022], [3.864, 9.852, 3.671], [8.764, 3.462, 3.421], [8.835, 8.725, 4.183], [7.931, 6.663, 6.258], [9.991, 8.235, 10.578], [3.977, 0.815, 5.832], [8.336, 10.215, 9.737], [6.096, 7.367, 3.787], [0.829, 1.294, 5.931], [8.51, 0.507, 6.429], [0.859, 8.575, 2.59], [2.423, 6.045, 6.181], [4.97, 8.328, 6.497], [4.405, 8.693, 1.434], [4.161, 1.748, 2.211], [0.068, 6.945, 7.865], [7.294, 8.79, 1.492], [4.36, 2.658, 7.672], [10.593, 6.016, 4.136], [10.161, 1.763, 0.034], [5.921, 0.149, 8.488], [0.38, 10.058, 8.225], [8.109, 6.203, 9.412]], "O": [[4.914, 8.514, 3.203], [6.595, 9.942, 10.0], [7.711, 0.387, 8.007], [1.096, 2.919, 6.425], [0.374, 8.494, 7.135], [3.496, 7.376, 6.546], [10.159, 9.633, 3.375], [5.929, 7.888, 0.81], [4.654, 4.594, 0.546], [3.11, 7.458, 1.531], [8.08, 2.143, 5.906], [9.333, 3.719, 7.721], [8.391, 1.287, 10.478], [4.253, 9.615, 5.488], [1.133, 4.852, 3.128], [8.727, 4.445, 2.019], [9.669, 9.321, 9.116], [3.784, 3.309, 3.036], [5.47, 9.122, 7.944], [2.171, 9.185, 3.642], [9.678, 4.362, 4.68], [1.324, 5.668, 7.536], [5.866, 1.649, 9.604], [7.427, 5.019, 6.003], [2.28, 0.398, 6.186], [2.062, 4.902, 0.427], [10.236, 0.363, 6.769], [3.174, 2.066, 0.713], [5.753, 3.718, 7.573], [6.67, 7.021, 8.935], [5.585, 5.753, 3.288], [10.265, 3.473, 10.352], [5.881, 2.105, 1.688], [6.984, 3.35, 3.755], [1.223, 6.761, 5.129], [0.824, 1.474, 4.183], [8.03, 10.084, 5.076], [8.923, 6.755, 0.22], [6.733, 10.418, 1.934], [3.892, 2.654, 5.925], [0.403, 1.023, 1.363], [4.053, 9.271, 10.393], [0.872, 8.876, 0.842], [3.747, 10.498, 1.974], [0.475, 1.129, 9.253], [6.325, 7.461, 5.626], [8.965, 1.744, 3.098], [4.196, 6.975, 9.15], [7.582, 8.062, 3.094], [7.33, 4.635, 9.93], [1.923, 9.563, 8.907], [10.572, 7.065, 2.679], [4.822, 0.97, 7.392], [0.366, 6.982, 9.614], [8.941, 6.527, 7.78], [9.139, 7.194, 5.056], [4.584, 0.92, 4.046], [8.739, 9.292, 0.69], [3.276, 3.44, 8.849], [3.376, 5.089, 5.097]], "Y": [[6.934, 1.068, 3.699], [2.085, 3.356, 4.452], [5.447, 4.224, 5.14], [5.298, 5.243, 9.135], [0.814, 3.622, 8.423], [6.529, 4.343, 1.708], [10.521, 5.272, 1.05], [3.265, 5.514, 2.406], [7.644, 2.799, 8.756], [2.419, 7.618, 10.011], [2.217, 0.132, 0.107], [1.986, 8.84, 5.807]]}}, "run_times": ["melt and quench on the learned potential PET-MAD-S 1.6 (with VASP's single points, to correct its pressure), 5 runs (100 atoms): 6,288 to 6,610 s each on 4 vCPUs (AMD EPYC).", "r²SCAN+rVV10 relaxation in VASP, 6 runs (100 atoms): 213 to 367 s each on 16 vCPUs (Intel Xeon).", "r²SCAN response to a field in VASP, 4 runs (100 atoms): 639 to 1,488 s each on 16 vCPUs (AMD EPYC, Intel Xeon).", "r²SCAN+rVV10 force constants in VASP, 4 runs (100 atoms): 425 to 696 s each on 16 vCPUs (AMD EPYC).", "r²SCAN+rVV10 elastic constants in VASP, 6 runs (100 atoms): 572 to 1,170 s each on 16 vCPUs (AMD EPYC, Intel Xeon).", "HSE06 levels in VASP, 4 runs (100 atoms): 166 to 204 s each on 16 vCPUs (AMD EPYC, Intel Xeon).", "r²SCAN optical spectrum in VASP, 4 runs (100 atoms): 491 to 944 s each on 16 vCPUs (Intel Xeon).", "melt and quench on the learned potential PET-MAD-S 1.6 (100 atoms): 6,964 s on 4 vCPUs (AMD EPYC)."]}